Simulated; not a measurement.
{"material": "amorphous SiO₂/largely crystalline HfO₂ with an oxide layer of 75% Sc and 25% Ti", "family": "dipole layers between amorphous silica and largely crystalline hafnia", "design": {"dopant": "Ti", "codopant": "Sc", "share": 75}, "added_cations_1e14_per_cm2": {"Sc": 5.44, "Ti": 1.81}, "method": "Learned potentials made this structure. NEP89 quenched the two films, and PET-MAD relaxed them, and then, with every mass set to 25 u, melted the middle of the stack at 5000 K, held it at 3200 K for 4.5 ps, cooled it to 1400 K in 9 ps and then to 100 K, and relaxed it. r²SCAN at 500 eV (PAW, Γ point, dipole correction) then relaxed it for up to 12 steps, towards 0.12 eV/Å. Atoms tagged 0 stayed where the potentials put them, and those tagged 2 moved as one body. The undoped stacks' and crystalline oxides' values were calculated beforehand in the DFT code, with the same PAW files. A threshold shift is the vacuum step of a blank, which is the same stack with a layer of HfO₂, less this stack's.", "check_against_measurements": "This method missed its check: for six elements, differences between mean shifts were 0.32 V off, where 0.25 was allowed and predicting no change gives 0.44. That supports a large change's direction, and not its size. The other quantities are unchecked. Measured with Sc alone, in other stacks: −0.05 V for a whole film of its oxide, with fixed charge taken out (Adachi et al., ECS Transactions 11(4), 157, 2007). Measured with Ti alone, in other stacks: about +0.25 V for 1 nm of its oxide (Maeng et al., Applied Physics Letters 96, 082905, 2010).", "limits": "There is no silicon channel, gate metal or fixed charge, and the layer was put at the interface by hand. The potentials have no explicit long-range electrostatics. PET-MAD's energies favour large dipoles more than r²SCAN's do, so it probably exaggerates differences between layers. The slab's free faces can set its gap. The melt's height is fixed by an assumed volume for each oxide, which the added thickness mostly repeats.", "note": "This is one small glass. Its step scatters from glass to glass by 0.6 to 1.2 V, depending on the layer, so only the mean of many is a prediction. A state's shares are as the DFT code divides it among the atoms, and another division would give other shares.", "zero_of_the_shifts": "The blank only adds HfO₂ to HfO₂, which should shift nothing, yet its vacuum step lies 0.26 ± 0.05 V from that of the stack with no layer, for an unknown cause. So the zero of these shifts is unsure by about that much, and those from the blank were mostly more negative than the measured ones. This layer's mean shift is negative from the blank and positive from the stack with no layer, so the calculation doesn't show which way it moves a threshold.", "threshold_shift_of_all_cells_V": {"mean": -0.134, "standard_error": 0.06, "cells": 128, "mean_from_the_stack_with_no_layer": 0.131}, "r2SCAN": {"vacuum_step_hafnia_less_silica_eV": -1.952, "slab_gap_eV": 3.397, "highest_filled_state_shares": {"Si": 0.02, "O": 0.94, "Hf": 0.01, "Ti": 0.02, "Sc": 0.02}, "lowest_empty_state_shares": {"Si": 0.01, "O": 0.19, "Hf": 0.03, "Ti": 0.73, "Sc": 0.04}, "threshold_shift_V": 0.325, "largest_force_left_eV_per_angstrom": 0.096, "dopants": {"Sc": {"effective_coordination_number": 4.77, "oxygen_bond_angstrom": 2.077, "share_of_its_oxygens_on_Si": 0.28, "share_of_its_oxygens_on_Hf": 0.68}, "Ti": {"effective_coordination_number": 3.91, "oxygen_bond_angstrom": 1.861, "share_of_its_oxygens_on_Si": 0.5, "share_of_its_oxygens_on_Hf": 0.6}}, "Si_O_Si_bridges": 42, "oxygens_on_one_Si": 12, "O_O_bonds": 0}, "structure_from_the_learned_potentials": {"cell_angstrom": [10.5, 10.5, 29.0], "elements": "Si Si O O Si O O Si O Si Si Si O O O O Si Si O O O O Si O O O O O Si O Si O O O O O Si O Si O Si O O O O O O O O O Si O Si Si Si Si O Si O O O O O Si Si O O O O O O Si O O O O O O Hf O O O O O Hf O O Hf O Hf O O Hf O O O Hf Hf O Hf Hf O O Hf O O O O Hf Hf O Hf Hf Hf O O O O Hf O O O O O O O Hf O Hf Hf O O Hf O O O O Hf Hf Hf O Hf O O Ti O O O O O Ti O O Sc O Sc Sc Sc O O O Sc O Sc O", "tags": "100111101110010111010010101001011010100111000111111010001110000100111010112212212112222221111121121222211212222121211112221111112122212121211122111111111111111111111", "positions_angstrom": [[6.789, 3.687, 12.521], [10.06, 7.42, 6.409], [2.42, 7.739, 7.547], [3.683, 8.361, 9.957], [0.339, 0.845, 15.031], [0.851, 3.283, 9.776], [6.287, 5.728, 10.123], [6.4, 3.985, 6.955], [6.02, 0.256, 10.993], [2.635, 2.104, 13.53], [9.734, 0.367, 11.003], [7.18, 6.887, 6.103], [9.618, 8.591, 7.461], [3.272, 0.672, 13.147], [2.889, 2.609, 8.471], [0.326, 9.939, 10.145], [1.361, 2.358, 11.05], [7.5, 4.687, 9.74], [6.654, 5.325, 6.013], [9.803, 4.477, 12.366], [2.307, 5.9, 5.752], [6.117, 7.909, 5.372], [4.98, 5.295, 11.023], [0.992, 3.598, 6.945], [4.153, 4.271, 10.096], [8.722, 7.001, 5.543], [1.136, 5.664, 10.963], [6.251, 1.048, 8.519], [8.091, 9.01, 7.826], [5.408, 4.519, 12.366], [3.432, 8.661, 8.397], [2.269, 1.108, 10.499], [3.075, 2.222, 17.702], [0.709, 1.144, 8.393], [7.391, 3.602, 10.982], [4.889, 4.062, 7.525], [9.973, 5.486, 11.102], [2.571, 5.163, 8.226], [4.986, 8.916, 5.997], [2.019, 8.092, 11.974], [1.578, 0.186, 9.36], [0.844, 6.339, 13.59], [0.806, 8.001, 5.505], [0.138, 6.085, 7.17], [6.625, 2.439, 6.374], [6.98, 10.157, 13.795], [8.494, 1.014, 10.165], [7.588, 4.399, 13.773], [0.021, 1.647, 11.625], [8.995, 5.298, 9.86], [3.616, 8.028, 11.533], [2.778, 10.134, 8.39], [0.967, 6.887, 12.041], [1.266, 2.675, 8.28], [3.678, 4.028, 8.592], [6.469, 0.862, 6.894], [4.106, 6.503, 11.589], [8.546, 10.0, 13.745], [6.51, 2.222, 13.164], [7.447, 4.266, 8.154], [7.717, 10.283, 6.838], [4.834, 8.659, 7.603], [3.55, 8.438, 5.31], [7.045, 0.336, 9.787], [1.484, 5.181, 7.0], [7.299, 7.582, 7.588], [2.269, 3.027, 12.216], [7.619, 9.374, 9.31], [9.186, 10.003, 12.249], [5.354, 0.035, 5.97], [4.32, 8.923, 12.67], [2.321, 7.546, 5.932], [7.903, 0.79, 19.947], [1.064, 9.885, 14.816], [3.721, 4.304, 23.639], [6.166, 7.798, 23.686], [0.154, 9.659, 18.008], [6.486, 6.046, 21.874], [7.603, 0.798, 22.154], [0.582, 2.702, 18.741], [3.765, 6.043, 21.678], [10.271, 7.657, 19.584], [2.559, 7.826, 20.076], [9.02, 9.546, 21.677], [7.603, 4.298, 22.16], [8.974, 7.799, 23.635], [3.72, 0.799, 23.629], [2.354, 7.796, 22.156], [6.161, 0.794, 23.679], [10.488, 3.58, 16.982], [2.631, 9.56, 18.085], [7.472, 6.058, 18.014], [9.196, 9.525, 19.482], [9.156, 6.182, 15.008], [8.968, 0.8, 23.631], [9.09, 8.731, 14.535], [0.302, 7.851, 14.906], [10.268, 6.046, 23.263], [0.528, 7.204, 16.675], [2.354, 4.298, 22.16], [5.019, 9.544, 23.258], [6.485, 2.548, 21.872], [1.24, 9.547, 21.876], [4.534, 2.844, 16.327], [5.084, 4.565, 19.374], [6.165, 4.293, 23.69], [7.972, 9.534, 17.851], [9.013, 2.552, 21.678], [5.017, 6.045, 23.266], [2.351, 0.798, 22.158], [3.764, 2.554, 21.68], [8.921, 6.089, 19.49], [7.606, 7.796, 22.16], [3.857, 2.758, 19.517], [1.235, 6.046, 21.869], [8.381, 2.532, 17.89], [5.518, 9.924, 18.49], [2.516, 7.723, 14.955], [9.31, 2.346, 19.665], [8.972, 4.304, 23.636], [3.767, 9.544, 21.674], [1.234, 2.547, 21.869], [2.892, 0.85, 19.97], [7.766, 7.865, 19.943], [2.61, 4.283, 20.045], [8.049, 4.221, 20.033], [1.377, 0.795, 18.351], [4.981, 7.579, 19.244], [10.267, 9.546, 23.265], [3.714, 5.996, 19.546], [0.916, 7.794, 23.686], [0.91, 0.798, 23.687], [5.016, 2.547, 23.265], [5.584, 2.331, 18.507], [0.915, 4.294, 23.686], [6.252, 7.414, 16.208], [3.724, 7.797, 23.628], [1.295, 7.972, 18.315], [10.265, 2.547, 23.263], [3.949, 9.411, 19.551], [10.475, 0.65, 19.91], [6.566, 8.056, 18.028], [6.49, 9.545, 21.866], [9.014, 6.048, 21.677], [3.112, 9.413, 14.284], [9.874, 7.074, 11.656], [6.199, 1.49, 16.086], [9.296, 3.429, 15.369], [4.007, 4.718, 16.448], [0.473, 1.434, 16.552], [9.926, 4.798, 14.203], [6.517, 4.005, 16.282], [2.597, 6.395, 17.946], [7.217, 5.838, 15.683], [4.154, 10.002, 15.387], [2.551, 5.911, 15.996], [6.859, 0.83, 17.883], [7.504, 2.5, 14.987], [0.996, 4.611, 15.599], [3.653, 2.77, 14.578], [9.996, 5.035, 18.227], [6.783, 4.041, 18.342], [1.148, 1.929, 14.174], [5.439, 0.322, 12.817], [9.233, 0.816, 14.592]]}, "structure_after_r2SCAN": {"cell_angstrom": [10.5, 10.5, 29.0], "elements": "Si Si O O Si O O Si O Si Si Si O O O O Si Si O O O O Si O O O O O Si O Si O O O O O Si O Si O Si O O O O O O O O O Si O Si Si Si Si O Si O O O O O Si Si O O O O O O Si O O O O O O Hf O O O O O Hf O O Hf O Hf O O Hf O O O Hf Hf O Hf Hf O O Hf O O O O Hf Hf O Hf Hf Hf O O O O Hf O O O O O O O Hf O Hf Hf O O Hf O O O O Hf Hf Hf O Hf O O Ti O O O O O Ti O O Sc O Sc Sc Sc O O O Sc O Sc O", "tags": "100111101110010111010010101001011010100111000111111010001110000100111010112212212112222221111121121222211212222121211112221111112122212121211122111111111111111111111", "positions_angstrom": [[6.852, 3.634, 12.508], [10.06, 7.42, 6.409], [2.42, 7.739, 7.547], [3.772, 8.3, 9.917], [0.568, 0.763, 14.957], [0.834, 3.289, 9.767], [6.319, 5.689, 10.153], [6.4, 3.985, 6.955], [6.079, 0.285, 11.044], [2.766, 2.018, 13.377], [9.768, 0.341, 10.996], [7.18, 6.887, 6.103], [9.618, 8.591, 7.461], [3.284, 0.57, 12.919], [2.889, 2.609, 8.471], [0.35, 9.912, 10.131], [1.361, 2.36, 11.027], [7.54, 4.67, 9.745], [6.654, 5.325, 6.013], [10.024, 4.414, 12.324], [2.307, 5.9, 5.752], [6.117, 7.909, 5.372], [5.014, 5.224, 11.031], [0.992, 3.598, 6.945], [4.16, 4.247, 10.092], [8.722, 7.001, 5.543], [1.214, 5.709, 10.812], [6.251, 1.048, 8.519], [8.091, 9.01, 7.826], [5.43, 4.389, 12.341], [3.432, 8.661, 8.397], [2.265, 1.119, 10.465], [3.654, 2.196, 17.541], [0.709, 1.144, 8.393], [7.459, 3.563, 10.969], [4.889, 4.062, 7.525], [10.071, 5.482, 11.093], [2.571, 5.163, 8.226], [4.986, 8.916, 5.997], [2.133, 8.109, 11.922], [1.577, 0.183, 9.348], [1.22, 6.242, 13.512], [0.806, 8.001, 5.505], [0.138, 6.085, 7.17], [6.625, 2.439, 6.374], [7.167, 10.106, 13.857], [8.524, 0.983, 10.166], [7.654, 4.393, 13.707], [0.043, 1.629, 11.626], [9.018, 5.328, 9.904], [3.73, 7.981, 11.481], [2.778, 10.134, 8.39], [1.14, 6.848, 11.975], [1.266, 2.675, 8.28], [3.678, 4.028, 8.592], [6.469, 0.862, 6.894], [4.151, 6.44, 11.612], [8.722, 9.918, 13.765], [6.664, 2.17, 13.196], [7.447, 4.266, 8.154], [7.717, 10.283, 6.838], [4.834, 8.659, 7.603], [3.55, 8.438, 5.31], [7.052, 0.338, 9.797], [1.484, 5.181, 7.0], [7.299, 7.582, 7.588], [2.329, 3.027, 12.152], [7.602, 9.369, 9.306], [9.283, 9.949, 12.245], [5.354, 0.035, 5.97], [4.497, 8.869, 12.57], [2.321, 7.546, 5.932], [8.434, 0.649, 19.842], [1.267, 9.815, 14.692], [4.254, 4.172, 23.528], [6.699, 7.666, 23.576], [0.614, 9.536, 17.882], [7.019, 5.914, 21.764], [8.136, 0.666, 22.043], [1.061, 2.577, 18.618], [4.298, 5.911, 21.567], [10.752, 7.526, 19.456], [3.012, 7.693, 19.939], [9.552, 9.414, 21.567], [8.136, 4.165, 22.05], [9.506, 7.666, 23.524], [4.253, 0.667, 23.519], [2.887, 7.663, 22.045], [6.694, 0.661, 23.568], [10.841, 3.442, 16.884], [3.09, 9.428, 17.949], [7.955, 5.932, 17.935], [9.671, 9.387, 19.369], [9.52, 6.079, 14.873], [9.5, 0.668, 23.52], [9.308, 8.654, 14.535], [0.538, 7.773, 14.812], [10.8, 5.914, 23.152], [0.876, 7.103, 16.553], [2.887, 4.165, 22.05], [5.552, 9.412, 23.147], [7.018, 2.416, 21.761], [1.772, 9.414, 21.765], [4.862, 2.878, 16.037], [5.402, 4.457, 18.825], [6.698, 4.161, 23.579], [8.425, 9.404, 17.769], [9.546, 2.419, 21.567], [5.55, 5.912, 23.155], [2.884, 0.666, 22.048], [4.297, 2.422, 21.569], [9.401, 5.957, 19.378], [8.139, 7.664, 22.049], [4.388, 2.622, 19.384], [1.768, 5.913, 21.758], [8.888, 2.454, 17.764], [5.955, 9.766, 18.352], [2.779, 7.751, 14.851], [9.794, 2.216, 19.557], [9.504, 4.172, 23.525], [4.3, 9.412, 21.563], [1.767, 2.414, 21.758], [3.37, 0.724, 19.825], [8.259, 7.744, 19.858], [3.129, 4.161, 19.97], [8.534, 4.089, 19.929], [1.826, 0.658, 18.242], [5.444, 7.434, 19.156], [10.799, 9.413, 23.154], [4.122, 5.872, 19.37], [1.449, 7.662, 23.575], [1.443, 0.666, 23.577], [5.549, 2.414, 23.154], [6.247, 2.134, 18.867], [1.447, 4.162, 23.575], [6.653, 7.297, 16.135], [4.256, 7.665, 23.518], [1.747, 7.842, 18.164], [10.798, 2.415, 23.152], [4.401, 9.271, 19.422], [10.975, 0.516, 19.792], [7.032, 7.901, 17.94], [7.023, 9.413, 21.756], [9.546, 5.916, 21.567], [3.299, 9.403, 14.094], [10.01, 7.026, 11.776], [6.526, 1.487, 16.124], [9.59, 3.406, 15.269], [4.393, 4.752, 15.875], [0.84, 1.31, 16.472], [10.377, 4.705, 14.139], [6.87, 3.928, 16.217], [3.046, 6.267, 17.748], [7.53, 5.719, 15.467], [4.503, 10.105, 14.994], [2.873, 5.887, 15.74], [7.269, 0.702, 17.85], [7.816, 2.425, 14.917], [1.359, 4.476, 15.481], [3.903, 2.556, 14.373], [10.503, 4.911, 18.147], [7.253, 3.897, 18.224], [1.308, 1.89, 14.096], [5.592, 0.278, 12.923], [9.445, 0.742, 14.595]]}, "run_times": ["melt and quench of 2 cells with the learned potential PET-MAD, 64 runs (165 atoms): 2,443 to 5,454 s each on 4 vCPUs (AMD EPYC, Intel Xeon).", "r²SCAN relaxation, 128 runs (165 atoms): 82 to 1,142 s each on 16 vCPUs (AMD EPYC, Intel Xeon).", "HSE06 single point, 4 runs (165 atoms): 401 to 666 s each on 16 vCPUs (AMD EPYC)."]}